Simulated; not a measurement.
{"formula": "InGa2N3", "space_group": "Cc", "property": "Seebeck coefficient against doping and temperature", "of": {"carriers": "electrons"}, "method": {"name": "Boltzmann equation at a constant relaxation time, on r²SCAN's bands with spin–orbit coupling", "program": "The DFT code and BoltzTraP2 26.3.1", "known_error": "In our only tests with gaps over 1 eV in r²SCAN, on three oxides and TiCoSb, whose gaps reach 2.2 eV, it fell short of all 14 measured coefficients, typically by a third."}, "notes": ["BoltzTraP2 interpolated the bands from 504 k-points that symmetry leaves distinct, and misses further points near the edges by about 2 meV.", "Each mass is that of one parabolic band with as many electrons and the same conductivity or Seebeck coefficient.", "The values without an axis are for grains of all orientations side by side. In so low a symmetry the axes are the conductivity's principal ones, which are found anew at each doping and temperature.", "While one sign of carrier conducts, the coefficient depends on how the relaxation time changes with energy, and not on its length. The second set of values has scattering in proportion to the density of states, which in doped crystals missed measurements by more, nearly always falling short, and sometimes had the wrong sign.", "The highest power factor is sought among the dopings of 10¹⁷ to 10²¹ per cm³ that give the coefficient the carriers' own sign, and leave the Fermi level within 0.5 eV of the gap.", "Doping only moves the Fermi level in the static crystal's bands, which is crude at 10²¹ per cm³. Phonon drag and polarons are left out, and whether the crystal can be so doped or so heated isn't calculated.", "The remaining notes are on the crystal's structure and ground state.", "The gap in r²SCAN is typically 20 to 30% too narrow, by our tests."], "caution": "Some of these results are doubtful; see the notes after them.", "values": {"net_doping_per_cm3": [1e+18, 1e+19, 1e+20, 1e+21], "seebeck_coefficient_microvolt_per_K": {"300 K": [-226, -79, -23, null], "600 K": [-317, -142, -45, null], "900 K": [-374, -190, -68, null]}, "seebeck_coefficient_with_scattering_by_density_of_states_microvolt_per_K": {"300 K": [-175, -44, -5, null], "600 K": [-258, -90, -11, null], "900 K": [-310, -129, -20, null]}, "seebeck_coefficient_by_axis_microvolt_per_K": {"best conducting": {"300 K": [-226, -79, -23, null], "600 K": [-317, -142, -46, null], "900 K": [-374, -190, -68, null]}, "second": {"300 K": [-226, -79, -23, null], "600 K": [-317, -142, -45, null], "900 K": [-374, -190, -68, null]}, "third": {"300 K": [-226, -79, -23, null], "600 K": [-317, -142, -45, null], "900 K": [-374, -190, -68, null]}}, "conductivity_over_relaxation_time_1e18_per_ohm_m_s": {"300 K": [0.22, 1.9, 13, null], "600 K": [0.2, 1.8, 13, null], "900 K": [0.18, 1.7, 12, null]}, "conductivity_over_relaxation_time_by_axis_1e18_per_ohm_m_s": {"best conducting": {"300 K": [0.22, 2.0, 13, null], "600 K": [0.2, 1.9, 13, null], "900 K": [0.19, 1.7, 13, null]}, "second": {"300 K": [0.22, 1.9, 13, null], "600 K": [0.2, 1.8, 13, null], "900 K": [0.18, 1.7, 12, null]}, "third": {"300 K": [0.22, 1.9, 13, null], "600 K": [0.2, 1.8, 13, null], "900 K": [0.18, 1.7, 12, null]}}, "undoped_seebeck_coefficient_microvolt_per_K": {"900 K": -455}, "undoped_seebeck_coefficient_with_scattering_by_density_of_states_microvolt_per_K": {"900 K": -597}, "undoped_seebeck_coefficient_by_axis_microvolt_per_K": {"best conducting": {"900 K": -438}, "second": {"900 K": -445}, "third": {"900 K": -483}}, "undoped_conductivity_over_relaxation_time_1e18_per_ohm_m_s": {"900 K": 0.0071}, "undoped_conductivity_over_relaxation_time_by_axis_1e18_per_ohm_m_s": {"best conducting": {"900 K": 0.0073}, "second": {"900 K": 0.0071}, "third": {"900 K": 0.007}}, "undoped_carriers_of_each_sign_per_cm3": {"900 K": 3.4e+16}, "fermi_level_above_the_conduction_band_bottom_eV": {"300 K": [0.01, 0.13, 0.48, null], "600 K": [-0.05, 0.11, 0.47, null], "900 K": [-0.14, 0.07, 0.45, null]}, "conductivity_mass_in_electron_masses": {"300 K": [0.13, 0.14, 0.22, null], "600 K": [0.14, 0.15, 0.22, null], "900 K": [0.16, 0.16, 0.23, null]}, "seebeck_mass_in_electron_masses": {"300 K": [0.12, 0.13, 0.16, null], "600 K": [0.13, 0.13, 0.16, null], "900 K": [0.13, 0.14, 0.17, null]}, "highest_power_factor_over_relaxation_time_1e10_W_per_m_K2_s": {"300 K": 1.3, "600 K": 3.7, "900 K": 6.7}, "doping_at_that_power_factor_per_cm3": {"300 K": 4e+18, "600 K": 1e+19, "900 K": 2e+19}, "seebeck_coefficient_at_that_power_factor_microvolt_per_K": {"300 K": -135, "600 K": -135, "900 K": -134}, "gap_of_these_bands_eV": 1.16}, "structure": {"cell": {"a": 5.701, "b": 9.916, "c": 5.679, "beta": 109.04}, "sites": [["In", "4a", 0, 0.0869, 0], ["Ga", "4a", 0.0009, 0.4173, 0.9982], ["Ga", "4a", 0.4985, 0.2455, 0.9978], ["N", "4a", 0.359, 0.4033, 0.1035], ["N", "4a", 0.3635, 0.2354, 0.6303], ["N", "4a", 0.3991, 0.0815, 0.1325]], "relaxed_in": "r²SCAN", "starting_structure": "a calculated one from the Alexandria database"}, "ground_state": {"method": "r²SCAN", "program": "dft", "energy_above_hull_meV_per_atom": 37, "magnetic_order": "none"}, "notes_on_the_results": {"notes": ["The bands have a gap of 1.16 eV, against a gap of 1.16 eV without spin–orbit coupling.", "Within 0.3 eV of their bottom, the conduction bands have minima at Γ (one valley).", "The undoped values hang on the gap, and the coefficient above all on the assumption that electrons and holes have the same relaxation time. At 900 K they hold only for a perfect crystal, since a real one's defects can outnumber so few carriers. At 300 and 600 K the gap is too wide for the sums to give them.", "A null Seebeck coefficient at one doping is where the Fermi level would lie over 0.5 eV beyond the gap, which wasn't calculated.", "The remaining notes are on the crystal's structure and ground state.", "Another structure of this formula, one from the Materials Project in space group Cmc2_1, lies 25 meV per atom below the crystal."]}, "run_times": {"this_property": ["r²SCAN+SOC single point with band energies, 3 runs (12 atoms, 4×4×4 k-mesh): from 23 s (bands at 88 k-points) to 41 s (bands at 249 k-points) on 16 vCPUs, summing to 93 s.", "BoltzTraP2, band interpolation and Boltzmann transport (12 atoms, 12 bands, 504 irreducible k-points): 10 s on 4 vCPUs (Intel Xeon).", "BoltzTraP2, band interpolation and search for valleys (12 atoms, 12 bands, 504 irreducible k-points): 7 s on 4 vCPUs (Intel Xeon).", "Together these used 26 vCPU-minutes."]}}